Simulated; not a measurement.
{"formula": "Na6Mo10O33", "space_group": "P-1", "property": "Bader charges", "method": {"name": "r²SCAN, with Bader's analysis of the density", "program": "our DFT code", "known_error": "In our tests on over 100 crystals, our DFT code's and VASP's mean charges of an element differed by 0.01 e in the median, and by about 0.3 e at most, in perchlorates, where our DFT code's match a calculation with all the electrons."}, "notes": ["Sites are numbered by element in the order of the structure's list, and are given only where an element's atoms differ by 0.05 e or more.", "A Bader charge is not an oxidation state: in a salt it's usually smaller, and in an alloy it also counts how the atoms share the space.", "Our own script averages the atoms' charges, and gives any maximum of the density on a bond between two like atoms of a non-metal or metalloid to those atoms.", "The remaining notes are on the crystal's structure and ground state.", "In a wide-gap oxide of Ti, V, Nb, Ta, Mo or W, the gap in r²SCAN is typically 0 to 15% below the measured edge of absorption, by our tests."], "caution": "The crystal's structure or ground state is in some doubt; see the notes after the results.", "values": {"mean_charges_e": {"Na": 0.91, "Mo": 2.79, "O": -1.01}, "charges_of_unlike_sites_e": {"O1": -1.09, "O2": -0.86, "O3": -1.17, "O4": -1.17, "O5": -0.92, "O6": -0.92, "O7": -0.98, "O8": -1.16, "O9": -0.95, "O10": -0.93, "O11": -1.17, "O12": -0.98, "O13": -1.11, "O14": -0.86, "O15": -0.87, "O16": -0.88, "O17": -1.18}, "mean_basin_volumes_Å3": {"Na": 9.2, "Mo": 9.3, "O": 15.6}}, "structure": {"cell": {"a": 7.547, "b": 8.14, "c": 12.348, "alpha": 70.8, "beta": 70.85, "gamma": 80.2}, "sites": [["Na", "2i", 0.1247, 0.8699, 0.7558], ["Na", "2i", 0.3728, 0.5453, 0.2481], ["Na", "2i", 0.39, 0.1432, 0.2153], ["Mo", "2i", 0.0481, 0.2695, 0.5054], ["Mo", "2i", 0.1716, 0.4258, 0.6832], ["Mo", "2i", 0.2133, 0.1109, 0.9802], ["Mo", "2i", 0.2224, 0.5196, 0.9672], ["Mo", "2i", 0.451, 0.734, 0.4884], ["O", "1a", 0, 0, 0], ["O", "2i", 0.0185, 0.0642, 0.5997], ["O", "2i", 0.0108, 0.3466, 0.0085], ["O", "2i", 0.0347, 0.5803, 0.3746], ["O", "2i", 0.0954, 0.5736, 0.7639], ["O", "2i", 0.1855, 0.2498, 0.3677], ["O", "2i", 0.1707, 0.224, 0.7917], ["O", "2i", 0.1949, 0.6635, 0.5173], ["O", "2i", 0.1966, 0.0628, 0.1299], ["O", "2i", 0.2894, 0.4923, 0.0922], ["O", "2i", 0.2836, 0.309, 0.5342], ["O", "2i", 0.3578, 0.6744, 0.8497], ["O", "2i", 0.3509, 0.321, 0.9166], ["O", "2i", 0.3893, 0.972, 0.9269], ["O", "2i", 0.393, 0.8434, 0.5926], ["O", "2i", 0.4448, 0.887, 0.3563], ["O", "2i", 0.4321, 0.4711, 0.62]], "relaxed_in": "r²SCAN", "starting_structure": "a measured one from the Crystallography Open Database"}, "ground_state": {"method": "r²SCAN", "program": "our DFT code", "energy_above_hull_meV_per_atom": 17, "magnetic_order": "none"}, "notes_on_the_results": {"notes": ["The remaining notes are on the crystal's structure and ground state.", "The crystal's relaxation moved far from the starting structure."]}, "run_times": {"this_property": ["Our DFT code, r²SCAN single point with Bader charges (49 atoms, 72 k-points): 45 s on 16 vCPUs (AMD EPYC)."]}}